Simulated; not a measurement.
{"formula": "FeNiRuGe", "space_group": "F-43m", "property": "magnetic ground state among collinear orders", "method": {"name": "r²SCAN", "program": "dft", "known_error": "On metals of V to Ni other than oxides and halides in our tests, it told rightly whether a magnet has a net moment or is an antiferromagnet in 82 of 96, made strong magnets' net moments 14% too large on average, and gave moments to 13 of 22 that have no magnetic order. Its competing phases and elements may have used any of our builds. Put on one zero, their energies agreed within 0.13 meV per atom in nine of ten, but about one magnetic run in fifty ended in another state."}, "notes": ["The moments are spins alone, and a site's is that within a sphere whose radius is about 0.4 of its atom's shortest bond.", "Moments that are too large can reverse the polarisation's sign, as they do in iron.", "r²SCAN puts the magnetic metals Cr, Fe and Co too low in energy beside many of their compounds, so one that has been made can seem unstable, most of all where that element is among its competing phases.", "In our tests r²SCAN made most magnetic metals' net moments too large, a few by over half. A weak moment can be several times too large, and even a large one may not be real."], "caution": "Some of these results are doubtful; see the notes after them.", "structure": {"cell": {"a": 5.861}, "sites": [["Fe", "4a", 0, 0, 0], ["Ni", "4c", 0.25, 0.25, 0.25], ["Ru", "4d", 0.75, 0.75, 0.75], ["Ge", "4b", 0.5, 0.5, 0.5]], "relaxed_in": "r²SCAN", "starting_structure": "a calculated one from the Open Quantum Materials Database"}, "values": {"magnetic_order": "ferromagnetic", "kind_of_order_is_decided_in_this_method": true, "net_moment_μB_per_formula_unit": 4.04, "magnetisation_T": 0.93, "site_moments_μB": {"Fe": 3.1, "Ni": 0.41, "Ru": 0.56}, "spin_polarisation_at_fermi_level_percent": -57, "list_of_orders": [{"order": "parallel spins", "energy_meV_per_magnetic_atom": 0}, {"order": "spins opposed in half of the Fe–Fe pairs at 4.15 Å and all at 5.87 Å", "energy_meV_per_magnetic_atom": 13.4}, {"order": "parallel spins with other moments on Ni and Ru", "energy_meV_per_magnetic_atom": 13.4}, {"order": "spins opposed in 1/3 of the Fe–Fe pairs at 4.15 Å and 1/3 at 5.87 Å", "energy_meV_per_magnetic_atom": 25}]}, "ground_state": {"method": "r²SCAN", "program": "dft", "energy_above_hull_meV_per_atom": 102}, "notes_on_the_results": {"notes": ["By their coarse meshes of k-points, the list's energies can be several meV off.", "The polarisation is averaged over about 0.1 eV, and is negative since it favours the minority spin.", "This is the lowest state found from seven collinear starts. The list's distances and energies, per Fe, are from rougher runs with fewer k-points, on the structure relaxed from parallel spins. With the two compared states relaxed and with the full k-points, the best other state lies 7.2 meV per Fe higher. The list leaves out further states, from +39 up.", "It isn't a half-metal: the minority spin has a gap of 0.13 eV, but the Fermi level lies 0.23 eV below it."]}}